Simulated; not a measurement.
{"formula": "Cs2GeP4O13", "space_group": "P-1", "property": "electric field gradients and quadrupole couplings", "method": {"name": "r²SCAN", "program": "dft", "known_error": "In our tests on 74 crystals, 83 quadrupole couplings of various elements lay typically 10% from the measured ones, and within 25% four times in five, though small ones can be far off."}, "notes": ["The gradients are for atoms at rest. Vzz is the tensor's principal value of largest size. A coupling is the size of eQVzz/h, for the isotope's tabulated quadrupole moment Q (Stone, IAEA, INDC(NDS)-0833, 2021). A site's number counts its element's sites in the structure's order.", "The remaining notes are on the crystal's structure and ground state.", "The gap in r²SCAN is typically 20 to 30% too narrow, by our tests."], "caution": "Some of these results are doubtful; see the notes after them.", "values": {"sites": {"Cs1": {"Vzz_1e21_V_per_m2": 8.18, "asymmetry": 0.37, "isotope": "133Cs", "quadrupole_coupling_size_MHz": 0.679, "highest_NQR_line_MHz": 0.143}, "Cs2": {"Vzz_1e21_V_per_m2": 9.55, "asymmetry": 0.11, "isotope": "133Cs", "quadrupole_coupling_size_MHz": 0.792, "highest_NQR_line_MHz": 0.17}, "Ge": {"Vzz_1e21_V_per_m2": 2.37, "asymmetry": 0.5, "isotope": "73Ge", "quadrupole_coupling_size_MHz": 11.2, "highest_NQR_line_MHz": 1.83}, "P1": {"Vzz_1e21_V_per_m2": -7.16, "asymmetry": 0.41}, "P2": {"Vzz_1e21_V_per_m2": -6.87, "asymmetry": 0.4}, "P3": {"Vzz_1e21_V_per_m2": 6.2, "asymmetry": 0.94}, "P4": {"Vzz_1e21_V_per_m2": 6.14, "asymmetry": 0.97}, "O1": {"Vzz_1e21_V_per_m2": 13.7, "asymmetry": 0.34, "Vzz_axis": "at 22° to its shortest bond (to P)", "isotope": "17O", "quadrupole_coupling_size_MHz": 8.51, "highest_NQR_line_MHz": 2.5}, "O2": {"Vzz_1e21_V_per_m2": 11.6, "asymmetry": 0.47, "Vzz_axis": "at 19° to its shortest bond (to P)", "isotope": "17O", "quadrupole_coupling_size_MHz": 7.15, "highest_NQR_line_MHz": 2.06}, "O3": {"Vzz_1e21_V_per_m2": 11.6, "asymmetry": 0.42, "Vzz_axis": "at 17° to its shortest bond (to P)", "isotope": "17O", "quadrupole_coupling_size_MHz": 7.18, "highest_NQR_line_MHz": 2.09}, "O4": {"Vzz_1e21_V_per_m2": 11.7, "asymmetry": 0.34, "Vzz_axis": "at 17° to its shortest bond (to P)", "isotope": "17O", "quadrupole_coupling_size_MHz": 7.26, "highest_NQR_line_MHz": 2.13}, "O5": {"Vzz_1e21_V_per_m2": 12.1, "asymmetry": 0.5, "Vzz_axis": "at 18° to its shortest bond (to P)", "isotope": "17O", "quadrupole_coupling_size_MHz": 7.49, "highest_NQR_line_MHz": 2.15}, "O6": {"Vzz_1e21_V_per_m2": 7.47, "asymmetry": 0.14, "Vzz_axis": "towards a neighbouring P", "isotope": "17O", "quadrupole_coupling_size_MHz": 4.62, "highest_NQR_line_MHz": 1.38}, "O7": {"Vzz_1e21_V_per_m2": 7.83, "asymmetry": 0.19, "Vzz_axis": "towards a neighbouring P", "isotope": "17O", "quadrupole_coupling_size_MHz": 4.84, "highest_NQR_line_MHz": 1.44}, "O8": {"Vzz_1e21_V_per_m2": 7.62, "asymmetry": 0.12, "Vzz_axis": "towards a neighbouring P", "isotope": "17O", "quadrupole_coupling_size_MHz": 4.71, "highest_NQR_line_MHz": 1.41}, "O9": {"Vzz_1e21_V_per_m2": 11.9, "asymmetry": 0.41, "Vzz_axis": "at 18° to its shortest bond (to P)", "isotope": "17O", "quadrupole_coupling_size_MHz": 7.36, "highest_NQR_line_MHz": 2.14}, "O10": {"Vzz_1e21_V_per_m2": 12.1, "asymmetry": 0.45, "Vzz_axis": "at 18° to its shortest bond (to P)", "isotope": "17O", "quadrupole_coupling_size_MHz": 7.47, "highest_NQR_line_MHz": 2.16}, "O11": {"Vzz_1e21_V_per_m2": 13.8, "asymmetry": 0.35, "Vzz_axis": "at 23° to its shortest bond (to P)", "isotope": "17O", "quadrupole_coupling_size_MHz": 8.53, "highest_NQR_line_MHz": 2.5}, "O12": {"Vzz_1e21_V_per_m2": 7.53, "asymmetry": 0.13, "Vzz_axis": "towards a neighbouring P", "isotope": "17O", "quadrupole_coupling_size_MHz": 4.66, "highest_NQR_line_MHz": 1.39}, "O13": {"Vzz_1e21_V_per_m2": 12.9, "asymmetry": 0.53, "Vzz_axis": "at 26° to its shortest bond (to P)", "isotope": "17O", "quadrupole_coupling_size_MHz": 7.99, "highest_NQR_line_MHz": 2.29}}}, "structure": {"cell": {"a": 4.984, "b": 7.875, "c": 16.021, "alpha": 84.84, "beta": 84.57, "gamma": 80.96}, "sites": [["Cs", "2i", 0.1699, 0.2461, 0.4877], ["Cs", "2i", 0.2268, 0.2026, 0.9699], ["Ge", "2i", 0.0528, 0.431, 0.2415], ["P", "2i", 0.1644, 0.9136, 0.6955], ["P", "2i", 0.1854, 0.811, 0.2142], ["P", "2i", 0.3866, 0.7246, 0.847], ["P", "2i", 0.4884, 0.5823, 0.3349], ["O", "2i", 0.0118, 0.1037, 0.7111], ["O", "2i", 0.0524, 0.2051, 0.29], ["O", "2i", 0.0568, 0.6574, 0.1936], ["O", "2i", 0.2034, 0.4841, 0.6714], ["O", "2i", 0.2248, 0.5831, 0.8271], ["O", "2i", 0.2383, 0.9324, 0.1419], ["O", "2i", 0.2941, 0.8029, 0.9272], ["O", "2i", 0.3101, 0.9221, 0.6114], ["O", "2i", 0.3082, 0.3495, 0.1558], ["O", "2i", 0.3326, 0.4426, 0.3099], ["O", "2i", 0.3586, 0.8715, 0.7695], ["O", "2i", 0.3886, 0.6485, 0.4173], ["O", "2i", 0.4525, 0.7368, 0.2599]], "relaxed_in": "r²SCAN", "starting_structure": "a calculated one from the Materials Project"}, "ground_state": {"method": "r²SCAN", "program": "dft", "energy_above_hull_meV_per_atom": 0, "magnetic_order": "none"}, "notes_on_the_results": {"notes": ["By Löwdin's projections, O1's p orbital along the axis of Vzz holds 1.47 electrons, and the two across it 1.81 each on average; O11's p orbital along the axis of Vzz holds 1.47 electrons, and the two across it 1.81 each on average; O13's p orbital along the axis of Vzz holds 1.48 electrons, and the two across it 1.80 each on average. These counts move charge from anions to cations, so they compare only between sites with like neighbours, and to about 0.03 electron. In our tests such counts followed large changes of a gradient, but not always those of about 10%.", "Where the asymmetry is near 1, Vzz's sign and axis say little."]}, "run_times": {"this_property": ["r²SCAN single point with electric field gradients (40 atoms, 80 k-points): 24 s on 16 vCPUs (AMD EPYC).", "r²SCAN single point (40 atoms, 80 k-points): 43 s on 16 vCPUs (AMD EPYC).", "Together these used 18 vCPU-minutes."]}}